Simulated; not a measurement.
{"formula": "ScCuAg2", "space_group": "I-4m2", "property": "electric field gradients and quadrupole couplings", "method": {"name": "r²SCAN", "program": "dft", "known_error": "In our tests on 74 crystals, 83 quadrupole couplings of various elements lay typically 10% from the measured ones, and within 25% four times in five, though small ones can be far off."}, "notes": ["The gradients are for atoms at rest. Vzz is the tensor's principal value of largest size. A coupling is the size of eQVzz/h, for the isotope's tabulated quadrupole moment Q (Stone, IAEA, INDC(NDS)-0833, 2021). A site's number counts its element's sites in the structure's order."], "caution": "Some of these results are doubtful; see the notes after them.", "values": {"sites": {"Sc": {"Vzz_1e21_V_per_m2": 1.93, "asymmetry": 0.0, "isotope": "45Sc", "quadrupole_coupling_size_MHz": 10.2, "highest_NQR_line_MHz": 2.2}, "Cu": {"Vzz_1e21_V_per_m2": -1.57, "asymmetry": 0.0, "Vzz_axis": "along c", "isotope": "63Cu", "quadrupole_coupling_size_MHz": 8.34, "highest_NQR_line_MHz": 4.17}, "Ag1": {"Vzz_1e21_V_per_m2": -3.99, "asymmetry": 0.0}, "Ag2": {"Vzz_1e21_V_per_m2": -2.47, "asymmetry": 0.0}}}, "structure": {"cell": {"a": 4.11, "c": 7.92}, "sites": [["Sc", "2a", 0, 0, 0], ["Cu", "2c", 0, 0.5, 0.25], ["Ag", "2b", 0, 0, 0.5], ["Ag", "2d", 0, 0.5, 0.75]], "relaxed_in": "r²SCAN", "starting_structure": "a calculated one from the Alexandria database"}, "ground_state": {"method": "r²SCAN", "program": "dft", "energy_above_hull_meV_per_atom": 109, "magnetic_order": "none"}, "notes_on_the_results": {"notes": ["By Löwdin's projections, Cu's d orbitals hold 9.76 electrons, and dxy + dx²−y² − (dxz + dyz)/2 − dz² is +0.01, with z along the axis of Vzz. These counts move charge from anions to cations, so they compare only between sites with like neighbours, and to about 0.03 electron. A positive imbalance makes Vzz more positive, but uneven p orbitals, which aren't counted, often outweigh it.", "At Sc, Ag1 and Ag2, a coarser mesh of k-points may change the gradient by up to a quarter, or by 0.04 × 10²¹ V/m² where it is small."]}, "run_times": {"this_property": ["r²SCAN single point with electric field gradients (4 atoms, 16,000 k-points): 27 s on 16 vCPUs (AMD EPYC).", "r²SCAN single point with electric field gradients (4 atoms, 6,400 k-points): 35 s on 4 vCPUs (AMD EPYC).", "r²SCAN single point (4 atoms, 3,456 k-points): 41 s on 4 vCPUs (AMD EPYC).", "Together these used 12 vCPU-minutes."]}}